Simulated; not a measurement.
{"formula": "Ba4TiAs4", "space_group": "P-43n", "property": "Bader charges", "method": {"name": "r²SCAN+rVV10, with Bader's analysis of the density", "program": "our DFT code", "known_error": "In our tests on over 100 crystals, our DFT code's and VASP's mean charges of an element differed by 0.01 e in the median, and by about 0.3 e at most, in perchlorates, where our DFT code's match a calculation with all the electrons."}, "notes": ["A Bader charge is not an oxidation state: in a salt it's usually smaller, and in an alloy it also counts how the atoms share the space.", "Our own script averages the atoms' charges, and gives any maximum of the density on a bond between two like atoms of a non-metal or metalloid to those atoms.", "The remaining notes are on the crystal's structure and ground state.", "The gap in r²SCAN+rVV10 is typically 20 to 30% too narrow, by our tests."], "structure": {"cell": {"a": 13.456}, "sites": [["Ba", "8e", 0.1485, 0.1485, 0.1485], ["Ba", "24i", 0.0924, 0.3515, 0.8635], ["Ti", "2a", 0, 0, 0], ["Ti", "6c", 0.25, 0.5, 0], ["As", "8e", 0.394, 0.394, 0.394], ["As", "24i", 0.105, 0.3513, 0.612]], "relaxed_in": "r²SCAN+rVV10", "starting_structure": "a measured one from the Crystallography Open Database"}, "values": {"mean_charges_e": {"Ba": 1.33, "Ti": 1.42, "As": -1.69}, "mean_basin_volumes_Å3": {"Ba": 30.2, "Ti": 11.5, "As": 43.1}}, "ground_state": {"method": "r²SCAN+rVV10", "program": "our DFT code", "energy_above_hull_meV_per_atom": 0, "magnetic_order": "none"}, "run_times": {"this_property": ["Our DFT code, r²SCAN+rVV10 single point with Bader charges (72 atoms, 3×3×3 k-mesh): 2.8 min on 16 vCPUs (AMD EPYC)."]}}